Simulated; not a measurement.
{"capacitor": "A film of wurtzite Al₀.₈₆Sc₀.₁₄N (0001), 8 cation planes thick, at the polar bulk's lattice, between Ti(0001) electrodes", "model": "It's a periodic stack at 0 K, which starts as one domain with abrupt, coherent interfaces, though the search may move their outermost anions. One slab of the electrode joins the film's top to the next image's bottom, which shorts the capacitor. The cell's area is 60.9 Å², each plane has 7 of the film's cations, and the electrodes are strained onto it. The alloy is one ordered arrangement, with the same composition in every layer, and its rarer cations in zigzag chains of neighbours across the film, so its gap can differ from a random alloy's. Unless a change is named, the film starts stoichiometric, in whole bilayers. Polarisation is counted from the flat, layered form's, so it points to the metal-polar face.", "method": "Plane-wave PAW DFT in VASP 6.6.1 at 520 eV, with 4 irreducible k-points, Gaussian smearing of 0.15 eV and no spin. For each face the learned potential PET-MAD proposed structures, from a basin-hopping search of the registry and the outermost atoms' places, at one orientation of the electrode. Where it found several low ones, they were ranked by three DFT steps each, in a film of 6 cation planes whose middle was held as in the bulk. The whole stack's atoms and its third cell vector were then relaxed in r²SCAN+rVV10, with PET-MAD proposing the steps. Every other method is a single point on that structure. A barrier is the distance from the Fermi level to the film's band edge, extrapolated to its outermost cations along the straight line of the electrostatic potential at its middle's atoms, whose slope is the field. In a polar (001) fluorite that line is fitted with a tail from each face, which falls to 31% a plane, so its field is the one that the middle would have without the faces' distortions. r²SCAN+rVV10's edges are those of a crystal that repeats the film's middle, on a Γ-centred mesh and without spin–orbit coupling. Each other method's edges are those, moved by its difference from r²SCAN+rVV10 in the bulk. r²SCAN+rVV10, PBEsol, LDA and RPBE, whose gaps are too small, are each self-consistent in the whole stack, as is TASK, whose gap is wider. The values with HSE06's edges keep r²SCAN+rVV10's potential and Fermi level in the stack. The polarisation is the Berry phase of the crystal that repeats the middle, and the displacement field adds the electrons' response to the film's field, by PBEsol's optical permittivity. A layer's offset is null where it lacks a fifth or more of the bulk's anions. A contact is a pair within 1.2 times the sum of its covalent radii, and isn't a bond where anions lie between two metals.", "known_errors": "These ideal interfaces miss our marks against measured ones, which are rough, oxidised and full of defects. Our 52 barriers with HSE06's edges are a mean of 0.6 eV (28%) off, counting three that we couldn't calculate as wholly wrong, and their changes between electrodes 0.47 eV (94%), with 71% of signs right. In GaN the Fermi level always came out too near the valence band, by up to 1.2 eV. In our own tests, HSE06 in the whole stack differed from its edges alone by a mean of 0.15 eV, and by up to 0.7 (25%). An electrode twice as thick moved two stacks' barriers by up to 0.07 eV (3%), and Quantum ESPRESSO matched VASP's PBEsol barriers to a mean of 0.01 eV (under 1%). The barriers' changes on switching also miss our mark. Eight are a mean of 0.7 eV (130%) from measured ones, which is worse than guessing no change. SrRuO₃'s screening length on BaTiO₃ is 2.1 and 3.4 times two measured ones. An electrode twice as thick moved two stacks' changes by 0.05 eV (14 and 10%). Faces of nearly the same energy can have very different barriers, and the search can miss a lower one. Between HfO₂, Hf₀.₅Zr₀.₅O₂ and ZrO₂ on one electrode, beyond the usual shift between those films, 30% of the barriers differed by over 0.25 eV (14% of their mean), and the worst by 2.5 eV, which can reverse the change on switching. So such a difference may come from the face that was found, and not from the film or electrode.", "numerical_checks": "The relaxation took 6 DFT points, and left a largest force of 0.018 eV/Å. A single point with spin ended with moments of up to 0.61 µB, on Ti, and an energy 0.051 eV a cell lower. A finer k-mesh moves PBEsol's barriers by up to 0.004 eV (0.1% of its gap), and the voltage across the film from 1.003 to 1.000 V (by 0%). Spin moves r²SCAN+rVV10's barriers by up to 0.005 eV (0.1% of its gap), and the voltage across the film from 1.127 to 1.125 V (by 0%).", "doubts": ["Some of these results are doubtful; see the notes after them."], "the_film's_bulk": {"lattice": "stress-free", "atoms_in_its_cell": 28, "that_cell's_r²SCAN+rVV10_edges_A": [8.374, 8.395, 4.972], "angles_deg": [90.0, 90.0, 120.0], "gaps_eV": {"r²SCAN+rVV10": 3.91, "PBEsol": 3.4, "LDA": 3.35, "RPBE": 3.53, "TASK": 4.55, "HSE06": 4.85}, "the_polar_phase's_r²SCAN+rVV10_polarisation_across_the_film_uC_per_cm2": 123.4, "its_PBEsol_optical_permittivity": 5.12}, "the_electrodes": {"crystal": "hcp Ti", "face": "Ti(0001)", "r²SCAN+rVV10_bulk_a_b_c_A": [2.927, 2.927, 4.626], "principal_strains_to_fit_the_film_percent": [-4.4, -4.7], "atomic_planes": 6, "atoms_in_its_first_plane": {"Ti": 9}}, "on_switching": {"about": "The downward state is the upward one inverted. Each polarity has its own lowest interfaces, so these include any change in their bonding or registry, which a real electrode may not follow. The effective screening length is ε₀ times the barrier's change over the displacement field's, and is negative where that bonding outweighs the imperfect screening.", "either_electrode": {"electron_barrier_with_the_polarisation_pointing_away_less_towards_it_eV": {"r²SCAN+rVV10": -1.13, "PBEsol": -1.0, "LDA": -0.97, "RPBE": -1.03, "TASK": -1.22, "the_methods_agree_in_sign": "yes", "PBEsol_on_a_finer_k-mesh": -1.0, "r²SCAN+rVV10_with_spin": -1.13}, "r²SCAN+rVV10_effective_screening_length_A": -0.038}}, "polarised_upwards": {"outcome": "It stays polar, with 103% of the bulk's polarisation across its middle.", "between_the_outermost_cation_planes_A": 17.52, "barriers_at_the_bottom_and_top_eV": {"HSE06's edges on r²SCAN+rVV10's line-up": {"for_electrons": [1.12, 2.25], "for_holes": [3.72, 2.59]}, "r²SCAN+rVV10": {"for_electrons": [0.8, 1.93], "for_holes": [3.11, 1.98]}, "PBEsol": {"for_electrons": [0.61, 1.62], "for_holes": [2.78, 1.78]}, "LDA": {"for_electrons": [0.57, 1.54], "for_holes": [2.77, 1.8]}, "RPBE": {"for_electrons": [0.7, 1.72], "for_holes": [2.83, 1.81]}, "TASK": {"for_electrons": [1.03, 2.25], "for_holes": [3.52, 2.3]}, "PBEsol_on_a_finer_k-mesh": {"for_electrons": [0.62, 1.62], "for_holes": [2.78, 1.78]}, "r²SCAN+rVV10_with_spin": {"for_electrons": [0.8, 1.92], "for_holes": [3.11, 1.99]}}, "upward_field_in_the_film_MV_per_cm": {"r²SCAN+rVV10": 6.4, "PBEsol": 5.7, "LDA": 5.5, "RPBE": 5.9, "TASK": 7.0}, "r²SCAN+rVV10_in_the_middle": {"upward_polarisation_of_its_structure_at_no_field_uC_per_cm2": 127.4, "upward_displacement_field_uC_per_cm2": 130.3, "strain_across_the_film_percent": 0.4}, "r²SCAN+rVV10_cation_planes_from_the_bottom": {"height_A": [0.0, 2.48, 4.97, 7.46, 9.96, 12.46, 14.97, 17.52], "cations'_offset_above_their_layer's_anions_A": [1.45, 0.57, 0.57, 0.58, 0.58, 0.58, 0.59, 0.61], "that_offset_in_the_bulk_A": [0.56, 0.56, 0.56, 0.56, 0.56, 0.56, 0.56, 0.56], "states_at_the_Fermi_level_per_eV_and_cation": [0.041, 0.003, 0.00044, 4.8e-05, 6e-05, 0.00064, 0.0056, 0.039], "cations'_mean_Bader_charge_e": [1.65, 2.32, 2.32, 2.32, 2.32, 2.32, 2.32, 1.66]}, "r²SCAN+rVV10_interfaces": {"bottom": {"outermost_cations_to_the_electrode's_first_plane_A": 2.3, "that_plane's_buckling_A": 0.44, "outermost_non-metals'_heights_beyond_those_cations_A": {"N": [0.15, 0.65, 0.7, 0.76, 0.77, 3.51, 3.59]}, "contacts_from_the_film_to_the_electrode": [{"pair": "N–Ti", "per_nm2": 41.1, "shortest_and_mean_A": [2.0, 2.15]}, {"pair": "Al–Ti", "per_nm2": 32.9, "shortest_and_mean_A": [2.56, 2.89]}, {"pair": "Sc–Ti", "per_nm2": 8.2, "shortest_and_mean_A": [2.81, 3.25]}], "this_face_has_reacted": "The electrode took 2 of the film's N in each cell, against 7 of its cations in a plane.", "Bader_charge_of_the_electrode's_nearer_half_e_per_nm2": 12.33, "outermost_non-metals'_mean_Bader_charges_e": {"N": -2.16}, "search": "PET-MAD relaxed 192 structures, and DFT tried 4. In J/m² over the chosen one they had 0.00, 0.21, 0.16, 0.18 in r²SCAN+rVV10, roughly, and 0.00, 0.08, 0.09, 0.10 on PET-MAD."}, "top": {"outermost_cations_to_the_electrode's_first_plane_A": 2.57, "that_plane's_buckling_A": 0.98, "outermost_non-metals'_heights_beyond_those_cations_A": {"N": [-0.71, -0.7, -0.7, -0.7, -0.64, -0.63, -0.21]}, "contacts_from_the_film_to_the_electrode": [{"pair": "N–Ti", "per_nm2": 1.6, "shortest_and_mean_A": [2.28, 2.28]}, {"pair": "Al–Ti", "per_nm2": 26.3, "shortest_and_mean_A": [2.64, 3.02]}, {"pair": "Sc–Ti", "per_nm2": 11.5, "shortest_and_mean_A": [2.86, 3.51]}], "Bader_charge_of_the_electrode's_nearer_half_e_per_nm2": 1.42, "outermost_non-metals'_mean_Bader_charges_e": {"N": -2.34}, "search": "PET-MAD relaxed 192 structures, and DFT tried 4. In J/m² over the chosen one they had 0.00, 0.12, 0.08, 0.24 in r²SCAN+rVV10, roughly, and 0.00, 0.02, 0.04, 0.06 on PET-MAD."}}, "r²SCAN+rVV10_structure": {"formula": "N56Sc8Al48Ti54", "cell_A": [[8.374, 0.0, 0.0], [-4.201, 7.268, 0.0], [-2.719, 2.832, 34.465]], "only_these_atoms_are_printed": "those from 0.7 Å inside the outermost cations' planes to 3.7 Å outside", "atoms_x_y_z_A": "N 5.92 1.64 -3.59; N 1.85 4.05 -3.51; Ti 7.44 0.83 -2.57; Ti 4.46 0.71 -2.43; Ti 2.05 5.77 -2.36; Ti -0.75 5.32 -2.33; Ti 4.91 5.52 -2.28; Ti 1.88 0.51 -2.26; Ti 3.26 3.37 -2.20; Ti 6.02 3.07 -2.18; Ti 0.65 3.06 -2.12; N 7.28 1.83 -0.77; N 3.39 5.13 -0.76; N 4.34 2.32 -0.70; N -2.08 4.64 -0.65; N 1.67 0.37 -0.15; Al 5.57 1.07 -0.08; Al 1.62 4.74 -0.05; Al -1.28 6.28 -0.02; Al 2.42 2.08 -0.02; Sc 3.87 7.17 0.01; Al 4.68 4.06 0.07; Al -0.71 3.43 0.08; N -0.62 3.08 16.82; N 2.43 2.23 16.88; N -1.12 6.09 16.89; N 3.95 7.25 17.31; Al 4.22 2.45 17.47; Al 0.64 6.51 17.48; Al -1.81 4.44 17.49; Al 6.99 1.50 17.49; Al 1.16 3.49 17.50; Al 3.50 5.38 17.53; Sc 1.90 0.37 17.67; Ti 7.77 0.05 19.55; Ti 1.83 5.18 20.01; Ti 4.90 0.51 20.04; Ti -0.82 5.40 20.06; Ti 3.18 2.79 20.11; Ti 6.07 2.93 20.13; Ti 4.80 5.11 20.16; Ti 0.36 2.66 20.18; Ti 1.89 0.34 20.53"}}, "notes_on_the_results": {"doubts": ["In this stack, the bottom face reacted in the search and isn't abrupt, as the electrode took 2 of the film's N in each cell, against 7 of its cations in a plane."]}, "run_times": ["r²SCAN+rVV10 relaxation of the film's bulk crystal in VASP (28 atoms): 7,406 s on 32 vCPUs (AMD EPYC).", "r²SCAN+rVV10, PBEsol, LDA, RPBE, TASK band edges of the film's bulk crystal in VASP (28 atoms): 233 s on 32 vCPUs (AMD EPYC).", "HSE06 band edges of the film's bulk crystal in VASP (28 atoms): 884 s on 32 vCPUs (AMD EPYC).", "r²SCAN+rVV10 Berry phases and PBEsol optical permittivity of the film's bulk crystal in VASP (28 atoms): 1,209 s on 32 vCPUs (AMD EPYC).", "r²SCAN+rVV10 relaxation of an electrode's bulk crystal in VASP (2 atoms): 327 s on 16 vCPUs (AMD EPYC).", "search for an interface's structure with the learned potential PET-MAD, 2 runs (110 atoms): 352 to 618 s each on 32 vCPUs (AMD EPYC, Intel Xeon).", "first relaxation of a capacitor with the learned potential PET-MAD, 8 runs (138 to 166 atoms): 16 to 28 s each on 8 vCPUs (AMD EPYC, Intel Xeon).", "r²SCAN+rVV10 relaxation of a capacitor in VASP, with steps from PET-MAD, 8 runs (138 to 166 atoms): 3,148 to 10,165 s each on 32 vCPUs (AMD EPYC, Intel Xeon).", "r²SCAN+rVV10 single point of a capacitor in VASP, with Bader charges by critic2 (166 atoms): 1,620 s on 32 vCPUs (AMD EPYC).", "PBEsol, LDA, RPBE single points of a capacitor in VASP (166 atoms): 1,982 s on 32 vCPUs (AMD EPYC).", "PBEsol single point of a capacitor in VASP (166 atoms): 1,355 s on 32 vCPUs (AMD EPYC).", "r²SCAN+rVV10 single point of a capacitor with spin in VASP (166 atoms): 7,266 s on 32 vCPUs (AMD EPYC).", "TASK single point of a capacitor in VASP (166 atoms): 3,184 s on 32 vCPUs (AMD EPYC).", "r²SCAN+rVV10 band edges and Berry phase of a crystal that repeats the film's middle in VASP (28 atoms): 137 s on 32 vCPUs (AMD EPYC)."]}